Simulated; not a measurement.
{"property": "core-level binding energies and their shifts (XPS)", "surface": "hydroxylated MgO(111), with 13.1 bridging OH per nm²", "species": "TiCl4 (titanium tetrachloride), adsorbed whole. Its Ti is bonded to 1 O of the surface. It accepts 6 hydrogen bonds. Within the slab 1 O–H bond opened and 1 O–H bond formed.", "structure_from": "r²SCAN+rVV10 in our DFT code relaxed it, after a search with a learned potential. It's the lowest structure found in which the adsorbate stays whole, and its reactions, which may lead lower, weren't searched for. In that functional it lies at -1.88 eV from the clean slab and the free adsorbate.", "series": ["Core levels after adsorption of the compounds MCl4 on hydroxylated MgO(111), with 13.1 bridging OH per nm², changing the central atom M", "Core levels after adsorption of TiCl4 on hydroxylated crystalline oxides, changing the oxide"], "slab": "The slab was cut from the bulk crystal, with 3 layers of Mg, of which the lowest is held. Both its outer planes are of OH. Here its cell has 24 H, 48 O, 36 Mg, Ti and 4 Cl in all, on 0.91 nm², which makes 1.09 of the added species per nm².", "definition": "A binding energy is the energy that takes one electron out of that atom's core shell, with the other electrons relaxed and the nuclei held, as in the main line of an X-ray photoelectron spectrum (XPS). It counts from the clean face's vacuum level, with the substrate's own lines held where they are on the clean face, as spectra are aligned in practice. A measured spectrum counts from the sample's Fermi level, and so lies several eV lower, so it's the distances between the lines here, the substrate's included, that compare with one. A shift is this line less the other, so that a positive one is a higher binding energy. Its initial-state part is the change in the depth of the shell's Kohn–Sham level without a hole, and its final-state part is the rest, which is negative where the hole is better screened. Satellites, multiplets and vibrations are left out.", "method": "Plane-wave PAW DFT in VASP 6.6.1, in r²SCAN, HSE06 and PBEsol, all on that one structure, with a cutoff of 450 eV, real-space projectors, Gaussian smearing of 0.05 eV, the Γ point, and the Coulomb kernel cut off across the vacuum. The PAW files are H, O, Mg_GW, Ti_sv and Cl_GW. Each energy is the difference of two self-consistent total energies, with and without the hole (ΔSCF). The hole is spherical and has no spin, and the rest of the core is frozen. The runs have no spin. The electron leaves the slab. Our own classical correction turns the thin slab, with a hole in every cell, into a thick solid with one hole. It treats the hole as a charge in a layered dielectric (after Komsa and Pasquarello, Phys. Rev. Lett. 110, 095505, 2013), whose permittivity is the slab's own answer to a field in r²SCAN. With a hole the bands' fillings are held, with few or no empty bands, so VASP's warnings of too few bands and of their order are expected. The energy is minimised until a step gains under 3 meV, or for at most 16 steps (twice, if those still gain over 30), in PBEsol from the ground state's orbitals, and then in each other functional from the last one's. That aims at the state which grows out of the ground state, though where the hole pulls an empty level down, electrons can drift into it. Charges are Bader's, from critic2, and count the hole's own. They're only a rough guide to a shift, since a hole makes its atom's basin swell, and the border between two atoms of one element moves easily. So a species' gain of Bader electrons overstates what the hole draws from the slab, most of all where its atom is bonded to the surface. A bond here is a distance within about 0.4 Å of the sum of two covalent radii.", "scale": "The calculation gives only differences, so each functional is made to match one measured line of each element, which no shift depends on: Ti 2p3/2 at 453.8 eV from the Fermi level in titanium (as given by the X-Ray Data Booklet), with HSE06 made to match r²SCAN on TiCl4 gas instead; Cl 2p3/2 at 207.39 eV in HCl gas (as given by Beach, 1985); O 1s at 539.9 eV in H2O gas (as given by Ozaki et al., 2016); Mg 2p3/2 at 49.5 eV from the Fermi level in magnesium (as given by the X-Ray Data Booklet), with HSE06 made to match r²SCAN on MgCp2 gas instead. ", "known_errors": "Our lab check was on OH, water and small molecules on oxides, half of them on TiO₂. r²SCAN missed 14 measured shifts between two lines of one element in one sample by 0.30 eV on average, or 11% of their mean size (HSE06 by 0.31 eV and PBEsol by 0.29 eV), and by 1.1 at most, and had the right sign in 14 of the 14 of 0.2 eV or more. It missed 4 distances between lines of unlike elements by 0.34 eV on average, or 0.16% (HSE06 by 0.26 eV and PBEsol by 0.53 eV), and by 0.5 at most. That met our own marks. It had no case like this one, with such a species on this sort of substrate, so these values' errors may be larger. A transition metal's own line in a compound is less sure: r²SCAN missed 6 measured shifts of Ti, Cr, Fe and Co between gases by 0.45 eV on average, or 18% (HSE06 by 0.30 eV). The scale of Ti and Mg is set in a metallic crystal, and carries over to other materials less well. On such scales r²SCAN's binding energies of gases were off from measurements by -0.1 to +0.1 eV for Sn, -1.2 to -0.3 eV for Ti, -1.1 to -0.3 eV for Cr, +0.3 to +0.4 eV for Fe and +0.2 to +0.9 eV for Co (at most 0.3%), and no other element was tested. A distance between such a line and another element's has that error too, and shifts between like compounds should be surer. On the molecules by which we chose the PAW files, r²SCAN's shifts differed on average from those of all-electron PySCF, whose whole core relaxes, by 0.09 eV for Ti (3%; 3 molecules; 0.10 eV in the final-state part alone), 0.09 eV for Cl (3%; 7 molecules; 0.03 eV in the final-state part alone), 0.03 eV for O (2%; 8 molecules; 0.05 eV in the final-state part alone) and 0.29 eV for Mg (12%; 4 molecules; 0.07 eV in the final-state part alone). In tests on a few insulators and semiconductors, a line moved by 0.03 eV on average and 0.16 at most with the holes twice as far apart, at the same coverage (21 holes, in PBEsol); by 0.03 eV on average and 0.10 at most with a thicker slab (9 holes, in PBEsol); by 0.01 eV on average and 0.08 at most with a finer k-mesh (15 holes, in PBEsol); by 0.03 eV on average and 0.13 at most with a cutoff of 600 eV and exact projectors (9 holes, in r²SCAN). Between our thin slabs of one compound, the distance of the substrate's own lines from each other varies by up to about 0.4 eV (0.7 in SrTiO₃). No shift of a surface species from a free molecule was checked against measurements, and such a one also has the error of the face's vacuum level. The lines are for this coverage, and include the field of the species in the other cells. In three PBEsol tests outside metals, a quarter of the coverage moved a line by 0.14 to 0.37 eV, or 14 to 27% of the species' change to the vacuum level. A line also depends on its structure: bonds 0.02 Å shorter moved one molecule's Hf 4f by 0.22 eV.", "substrate": {"about": "Its own lines are of a hole on one atom near the clean slab's middle, which is only 3 Å under its outermost atoms, moved by their initial-state shifts to the mean of that element's atoms there.", "binding_energy_eV": {"Mg 2p3/2": {"r²SCAN": 51.51, "HSE06": 51.55, "PBEsol": 51.35}, "O 1s": {"r²SCAN": 532.23, "HSE06": 532.09, "PBEsol": 532.36}}, "electronic_permittivity_in_the_slab's_middle_in_r²SCAN": 2.9, "change_of_the_vacuum_level_from_the_clean_face's_in_r²SCAN_eV": 3.46}, "lines": [{"line": "Ti 2p3/2", "atom": "Ti1", "which_is": "Ti in TiCl4, bonded to 4 Cl, and to O of the surface", "atoms_like_it_with_itself": 1, "bond_lengths_ang": {"Cl": [2.31, 2.32, 2.34, 2.43], "surface O": [1.75]}, "height_over_the_clean_face's_outermost_heavy_atom_ang": 2.1, "rerun": "So r²SCAN and HSE06 were run again from r²SCAN's own ground state, which stops sooner, with less of that transfer, and those are the values here. Where a transfer is real, the first value may be the better one. PBEsol's correction for the images takes the new dipole too. At first r²SCAN gave 460.24 eV.", "doubt": "Its energy was slow to settle, probably as electrons drifted into a level that the hole pulls down. So every functional's value may include some or all of that transfer, and a measured line may be split, or lie higher. ", "binding_energy_eV": {"r²SCAN": 460.41, "HSE06": 460.42, "PBEsol": 460.02}, "shifts": [{"from": "free TiCl4's Ti bonded to 4 Cl", "eV": {"r²SCAN": -4.54, "HSE06": -4.53, "PBEsol": -4.53}, "initial-state_part_in_r²SCAN_eV": -3.47, "final-state_part_in_r²SCAN_eV": -1.07}], "in_r²SCAN": {"bader_charge_without_and_with_the_hole_e": [2.1, 1.85], "species'_gain_of_bader_electrons_with_the_hole": 0.43, "correction_for_the_hole's_images_already_included_eV": 3.38}}, {"line": "Cl 2p3/2", "atom": "Cl2", "which_is": "Cl in TiCl4, bonded to Ti", "atoms_like_it_with_itself": 4, "bond_lengths_ang": {"Ti": [2.31]}, "hydrogen_bonds": ["accepted from O, 2.13 Å from the H"], "height_over_the_clean_face's_outermost_heavy_atom_ang": 2.9, "binding_energy_eV": {"r²SCAN": 201.0, "HSE06": 200.98, "PBEsol": 201.07}, "shifts": [{"from": "free TiCl4's Cl bonded to Ti", "eV": {"r²SCAN": -5.02, "HSE06": -5.08, "PBEsol": -4.96}, "initial-state_part_in_r²SCAN_eV": -4.16, "final-state_part_in_r²SCAN_eV": -0.86}], "in_r²SCAN": {"bader_charge_without_and_with_the_hole_e": [-0.61, 0.06], "species'_gain_of_bader_electrons_with_the_hole": 0.18, "range_of_the_like_atoms'_initial-state_shifts_from_this_one_eV": [0.0, 0.11], "correction_for_the_hole's_images_already_included_eV": 3.49}}, {"line": "O 1s", "atom": "O3", "which_is": "surface O bonded to 3 Mg, and to Ti of the species", "atoms_like_it_with_itself": 1, "bond_lengths_ang": {"Mg": [2.2, 2.23, 2.28], "species Ti": [1.75]}, "height_over_the_clean_face's_outermost_heavy_atom_ang": 0.4, "binding_energy_eV": {"r²SCAN": 533.23, "HSE06": 533.13, "PBEsol": 533.31}, "shifts": [{"from": "the substrate's own line", "eV": {"r²SCAN": 1.0, "HSE06": 1.04, "PBEsol": 0.95}, "initial-state_part_in_r²SCAN_eV": 1.86, "final-state_part_in_r²SCAN_eV": -0.86}], "in_r²SCAN": {"bader_charge_without_and_with_the_hole_e": [-1.24, -0.78], "correction_for_the_hole's_images_already_included_eV": 3.32}}, {"line": "O 1s", "atom": "O4", "which_is": "surface O bonded to 2 H and 3 Mg", "atoms_like_it_with_itself": 1, "bond_lengths_ang": {"H": [0.99, 1.01], "Mg": [2.14, 2.24, 2.35]}, "hydrogen_bonds": ["donated to Cl, 1.92 Å from the H", "donated to O, 1.88 Å from the H"], "height_over_the_clean_face's_outermost_heavy_atom_ang": 0.2, "binding_energy_eV": {"r²SCAN": 536.31, "HSE06": 536.22, "PBEsol": 536.16}, "shifts": [{"from": "the substrate's own line", "eV": {"r²SCAN": 4.08, "HSE06": 4.13, "PBEsol": 3.79}, "initial-state_part_in_r²SCAN_eV": 3.3, "final-state_part_in_r²SCAN_eV": 0.78}], "in_r²SCAN": {"bader_charge_without_and_with_the_hole_e": [-1.44, -0.93], "correction_for_the_hole's_images_already_included_eV": 3.22}}], "agreement_of_the_functionals": {"shifts_whose_sign_they_agree_on": 4, "shifts_whose_sign_they_disagree_on": 0, "their_mean_span": "0.14 eV, or 4% of the shifts' mean size"}, "clean_face's_top_atoms'_binding_energies_in_r²SCAN_eV": ["O bonded to H and 3 Mg, 0.0 Å deep: 534.41", "O bonded to 6 Mg, 2.3 Å deep: 532.23"], "structure": {"about": "In Å, with z along the outward normal. The atoms with lines are numbered, and the rest of the species and the slab's nearest atoms follow.", "cell_ang": [[10.276, 0.0, 0.0], [-5.138, 8.899, 0.0], [0.0, 0.0, 21.0]], "atoms": ["Ti1 0.00 0.00 0.00", "Cl2 -1.84 1.15 0.80", "O3 0.03 0.02 -1.75", "O4 2.72 1.50 -1.86", "Cl 1.92 -1.04 0.78", "Cl 1.19 2.04 0.57", "Cl -1.14 -1.95 0.60", "H 3.61 1.19 -1.55", "H 2.22 1.71 -1.01", "H 2.52 -1.46 -1.22", "H -2.53 1.46 -1.19", "Mg 3.42 3.03 -3.19", "Mg 0.80 1.47 -3.20", "Mg 0.83 -1.52 -3.15", "Mg 3.41 -0.10 -3.27", "H -0.11 -2.92 -1.18", "Mg -1.76 -0.01 -3.15", "H 0.03 2.91 -1.18", "H -2.49 -1.54 -1.18", "O 5.02 0.06 -2.07", "O 5.10 2.96 -2.11", "O 4.23 1.47 -4.35", "O 0.01 2.93 -2.14", "O 2.54 4.44 -2.11", "O 2.55 -1.48 -2.18", "H 5.18 3.07 -1.17", "O -0.03 -2.98 -2.14", "O -2.59 1.47 -2.16", "O 1.70 2.94 -4.36", "O -2.62 -1.46 -2.13", "O 1.67 0.01 -4.34"]}, "run_times": ["the ground state of a slab in VASP, in PBEsol and then r²SCAN and then HSE06, with its answer to a field (113 atoms): 685 s on 16 vCPUs (AMD EPYC).", "a core hole of a slab in VASP, in PBEsol and then r²SCAN and then HSE06, 4 runs (113 atoms): 361 to 469 s each on 16 vCPUs (AMD EPYC).", "a core hole of a slab in VASP, in r²SCAN and then HSE06 (113 atoms): 641 s on 16 vCPUs (AMD EPYC)."]}